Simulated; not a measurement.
{"formula": "Ag4Au8Si", "space_group": "Pmm2", "property": "orbital make-up of the electronic states", "method": {"name": "r²SCAN, with Löwdin's projections of the states", "program": "our DFT code", "known_error": "In our tests on 61 crystals, our DFT code and VASP agreed within 0.05 eV on a centre and 1 point on a share nine times in ten, but another choice of orbitals often changes a share by 10 to 60% of itself, and typically moves a centre by 0.1 eV, or by 0.3 for an early metal's d and 0.7 for a metal's p."}, "notes": ["Our DFT code projects the states on free atoms' orbitals, made orthogonal by Löwdin's method, and our own script averages over energy, so counts and shares are approximate.", "A shell's centre is the mean energy of the middle 80% of its filled states, over all its element's atoms, and its marks are the means around their 10% and 90% points. Its count includes its share of the bonds, so a formally empty shell has one too.", "Energies are from the Fermi level, and states are counted down to −12 eV, or −17 for Si 3p. A shell may have gaps between its marks, so its centre is a mean and needn't be a level. Weight in a distant band can pull a mark far out, and the centre too.", "Densities of states are of both spins, and are converged to about 5%, except beside narrow peaks and in dips. Those at the Fermi level are averaged over about 0.1 eV, so beside a steep edge they take in its tail.", "These states are calculated without spin–orbit coupling, which would split Au 5d."], "caution": "Some of these results are doubtful; see the notes after them.", "values": {"filled_shells": {"Ag 4d": {"electrons_per_atom": 9.9, "centre_eV": -4.53, "lower_mark_eV": -6.2, "upper_mark_eV": -3.0}, "Au 5d": {"electrons_per_atom": 9.7, "centre_eV": -4.54, "lower_mark_eV": -6.4, "upper_mark_eV": -2.6}, "Si 3p": {"electrons_per_atom": 2.9, "centre_eV": -4.03, "lower_mark_eV": -7.2, "upper_mark_eV": -0.5}}, "states_at_the_fermi_level_per_eV_per_atom": 0.27, "mean_states_per_eV_per_atom_in_ranges_from_the_fermi_level": {"−1.5 to 0 eV": 0.28, "−0.3 to 0 eV": 0.26, "0 to 0.3 eV": 0.29, "0 to 1.5 eV": 0.29}, "shares_at_the_fermi_level_percent": {"Au 5d": 19, "Si 3p": 15, "Ag 4d": 5, "the rest": 61}, "states_at_the_fermi_level_per_eV_per_atom_of_its_element": {"Ag 4d": 0.042, "Au 5d": 0.084, "Si 3p": 0.53}}, "structure": {"cell": {"a": 4.086, "b": 4.099, "c": 14.14}, "sites": [["Ag", "1a", 0, 0, 0], ["Ag", "1b", 0, 0.5, 0.4411], ["Ag", "1c", 0.5, 0, 0.1473], ["Ag", "1d", 0.5, 0.5, 0.593], ["Au", "1a", 0, 0, 0.2946], ["Au", "1a", 0, 0, 0.5841], ["Au", "1b", 0, 0.5, 0.1461], ["Au", "1b", 0, 0.5, 0.8465], ["Au", "1c", 0.5, 0, 0.4422], ["Au", "1c", 0.5, 0, 0.8461], ["Au", "1d", 0.5, 0.5, 0.002], ["Au", "1d", 0.5, 0.5, 0.293], ["Si", "1a", 0, 0, 0.7484]], "relaxed_in": "r²SCAN", "starting_structure": "a calculated one from the Alexandria database"}, "ground_state": {"method": "r²SCAN", "program": "our DFT code", "energy_above_hull_meV_per_atom": 51, "magnetic_order": "none"}, "notes_on_the_results": {"notes": ["Within 1.5 eV of the Fermi level the density of states, per eV and atom and averaged over about 0.1 eV, is highest (0.33) at +0.30 eV. Within 1.5 eV of the Fermi level it is lowest (0.22) at −1.45 eV.", "The rest of the states lies in shells that aren't named, such as most elements' outer s, or in no orbital, as between the atoms. At the Fermi level it is so large that the named shells are a poor description. Most metals' empty p shells aren't projected on, so their neighbours' counts and shares take in part of that weight."]}, "run_times": {"this_property": ["Our DFT code, r²SCAN single point with density of states (13 atoms, 243 k-points, 1,280-point k-mesh for the density of states): 61 s on 16 vCPUs (AMD EPYC)."]}}